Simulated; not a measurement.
{"formula": "Ag2BeSnSe4", "space_group": "I-42m", "property": "point defect", "of": {"defect": "Al on Sn's site"}, "method": {"name": "r²SCAN+rVV10 supercell at one k-point, searched from several starting structures in PBEsol, corrected for its size, and set against HSE06's band edges", "program": "VASP 6.6.1, with our DFT code for the band edges and the permittivity, and pydefect 0.10.1 for the correction", "known_error": "Twenty-four acceptors' levels were 0.26 eV from measured ones on average, and mostly too deep; formation energies were 0.5 eV off for Schottky and Frenkel pairs, nearly all in halides, and a like calculation of neutral oxygen vacancies was 0.8 eV off."}, "notes": ["Charges from +1 to −1 were calculated, in a supercell of 48 atoms whose images lie 10.8 Å apart. There, at one mean-value k-point, away from Γ, VASP relaxed seven defect structures with PBEsol, and then, with r²SCAN+rVV10, the best at each charge that the defect held. A relaxation stops, often at its first step in the second functional, once it is predicted to gain under 4 meV more in the first or 8 meV in the second, and that gain is counted. One that runs out of steps may have up to 50 meV left. The size correction (after Kumagai and Oba) uses a static permittivity of 9.5 to 12.0 by axis, from our DFT code's perturbation theory with r²SCAN. That functional gives this crystal a direct gap of only 0.19 eV, so the permittivity is a rough one, from a coarse k-mesh that avoids the points of high symmetry.", "Only the nearest neighbours are listed, so longer bonds may be left out.", "The remaining notes are on the crystal's structure and ground state.", "The ground state's two gaps alone don't show whether spin–orbit coupling has inverted the bands.", "r²SCAN+rVV10 puts Cu's and Ag's filled d levels too high, so such a compound's gap is typically 0.6 to 1.1 eV too narrow, and can close."], "caution": "Some of these results are doubtful; see the notes after them.", "values": {"host_band_gap_eV": 0.72, "stable_charges": [0, -1], "further_charges_may_be_stable": true, "transition_levels": [{"charges": "0/-1", "above_valence_band_eV": null, "below_conduction_band_eV": null}], "formation_energy_with_fermi_level_at_valence_band_top_eV": {"0": null, "-1": 0.61}, "formation_energy_with_fermi_level_in_mid_gap_eV": 0.25, "growth_for_these_energies": {"favours_the_defect": "most", "chemical_potentials_from_elements_at_0_K_eV": {"Al": -2.58, "Sn": -1.24}, "in_equilibrium_with": ["the phases into which the crystal would decompose, in its place", "solid SnSe₂ from the Materials Project", "solid Ag₈SnSe₆ from the Materials Project", "solid AgSe₂ (structure by analogy)", "solid AgAlSe₂ from the Materials Project"]}}, "structure": {"cell": {"a": 5.52, "c": 12.643}, "sites": [["Ag", "4d", 0, 0.5, 0.25], ["Be", "2a", 0, 0, 0], ["Sn", "2b", 0, 0, 0.5], ["Se", "8i", 0.2254, 0.2254, 0.1116]], "relaxed_in": "r²SCAN+rVV10", "starting_structure": "a calculated one, made by putting other elements into a structure from the Materials Project or the Crystallography Open Database and relaxing it with the learned potential PET-OMat"}, "ground_state": {"method": "r²SCAN+rVV10", "program": "our DFT code", "energy_above_hull_meV_per_atom": 54, "magnetic_order": "none"}, "notes_on_the_results": {"notes": ["Aligned by the mean electrostatic potential, HSE06's valence-band top lies 0.35 eV below r²SCAN+rVV10's, and its conduction-band bottom 0.22 eV above r²SCAN+rVV10's, whose gap is 0.15 eV with the supercell's settings. These values leave out spin–orbit coupling, which narrows the ground state's gap by 0.06 eV. Unless it is said below, a deep level stays put while those edges move, so its depth changes by that edge's shift.", "The level (0/−1) isn't settled: at a charge of 0, not every starting structure settled in the search for a distortion that traps its hole. It isn't known whether the defect can turn positive.", "At a charge of −1, it has 4 Se at 2.41 Å, where Sn had 4 Se at 2.57 Å.", "These energies put the crystal 54 meV per atom above its competing phases of other formulas, so it is taken as level with them, which narrows the chemical potentials' range or fixes them.", "These further numbers aren't settled. With a calculated band mass of 0.46 free-electron masses, a hydrogen-like model would bind the hole at a charge of 0 by roughly 0.05 eV.", "These numbers aren't settled, and are only for information. With the Fermi level at the valence-band top, the formation energy came out at 0.56 eV or less at a charge of 0. A bound isn't a run's energy, but that of the next charge with a weakly bound carrier added.", "With the Fermi level less than 0.11 eV below the conduction-band bottom its energy is below zero, so it would form until it had pushed the Fermi level back. No growth is in equilibrium with so unstable a crystal. Its own atoms' chemical potentials are on average 0.05 eV higher than those that are used, and one element's may be many times that, which would shift the formation energies, but not the levels."]}, "run_times": {"this_property": ["Our DFT code, r²SCAN single point, 2 runs (8 atoms): 7 s (75 k-points) and 14 s (200 k-points) on 4 vCPUs (AMD EPYC).", "Our DFT code, r²SCAN single point with band energies, 3 runs (8 atoms, 147 k-points): from 9 s (bands at 3 k-points) to 18 s (bands at 70 k-points) on 4 vCPUs (AMD EPYC), summing to 37 s.", "Our DFT code, HSE06 single point with band energies, 2 runs (8 atoms, 75 k-points): 51 s (bands at 1 k-point) and 80 s (bands at 3 k-points) on 16 vCPUs (AMD EPYC).", "Our DFT code, HSE06 single point (8 atoms, 75 k-points): 19 s on 16 vCPUs (AMD EPYC).", "Our DFT code, r²SCAN single point with band energies (8 atoms, 147 k-points, bands at 4 k-points): 10 s on 4 vCPUs (Intel Xeon 6975P-C).", "Our DFT code, r²SCAN DFPT permittivity and Born charges with their ground state (8 atoms, 75 k-points): 32 min on 4 vCPUs (Intel Xeon Platinum 8124M).", "Our DFT code, r²SCAN DFPT Γ-point phonons with their ground state (8 atoms, 75 k-points): 54 min on 4 vCPUs (Intel Xeon 6975P-C).", "pydefect, finite-size charge corrections, 6 runs: 2 s each on 4 vCPUs (AMD EPYC), summing to 12 s.", "Its runs, timed or not, include those on the perfect crystal, and any on an element, but not those behind its hull of competing phases."]}}